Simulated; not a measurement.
{"formula": "CsRbNpCl6", "space_group": "P-31c", "property": "relaxed structure and formation energy", "method": {"name": "r²SCAN+U (U = 1 eV on Np)", "program": "dft", "known_error": "On 18 oxides and halides of Np and Pu in our tests, each left out of the fit of its elements' energies, it missed measured formation enthalpies by 0.04 eV per atom on average, but, partly against estimated enthalpies, it put some halides 0.05 to 0.27 too low."}, "notes": ["A learned potential took the relaxation's first steps, and DFT finished it. No distortion of lower symmetry was looked for, except any that an order of spins or orbitals brings, so the crystal may be unstable against one.", "The values with spin–orbit coupling rest on a further run, with no atom moved and the spins started along c. All the others leave it out.", "The hull is built from a list of measured and predicted phases of these elements, in the same method. Most of those were relaxed by a learned potential and then loosely by DFT, which in a few left the potential's cell as it was.", "The energies of the metals with a U, and of O₂, F₂ and Cl₂, each have a shift that is fitted to measured formation enthalpies.", "In our tests on halides, partly against estimated enthalpies, the method favoured trivalent Np too much, by up to 0.25 eV per atom, which bears on the energy above the hull.", "The formation energy is relative to bcc Cs, bcc Rb, Np's fitted energy and Cl₂'s fitted energy.", "Our list of phases has no other structure of this formula, so none was compared.", "The moments on neptunium are the spins alone, without the orbital moment, which opposes the spin and is usually as large or larger. The real moments on neptunium, and their order, may be quite different, or they may vanish.", "Neptunium has no stable isotope, so this crystal is radioactive.", "The formation energy isn't corrected for spin–orbit coupling.", "In our tests on NpO₂ and PuO₂, the gap in r²SCAN+U was 0.9 to 1.4 eV too narrow (against the measured gaps in McCleskey et al., J. Appl. Phys. 113, 013515, 2013).", "With spin–orbit coupling a gap in r²SCAN+U is usually too narrow, so it needn't be nearer the real one than the gap without.", "r²SCAN+U can choose the wrong magnetic order, or give one to a crystal that really has none."], "caution": "Some of these results are doubtful; see the notes after them.", "values": {"formation_energy_eV_per_atom": -2.224, "energy_above_hull_meV_per_atom": 41, "band_gap_eV": 2.45, "gap_is_direct": true, "least_direct_gap_eV": 2.45, "density_g_per_cm3": 3.28, "volume_Å3_per_atom": 37.58, "magnetic_order": "ferromagnetic", "kind_of_order_is_decided_in_this_method": false, "net_moment_μB_per_formula_unit": 3.0, "band_gap_with_spin_orbit_eV": 2.24, "dimensions_of_bonding": 3, "is_polar": false, "nearest_neighbours_Å": {"Np–Cl": 2.62, "Rb–Cl": 3.34, "Cs–Cl": 3.51}, "neighbours": {"Cs": "6 Cl at 3.51 Å", "Rb": "6 Cl at 3.34 Å", "Np": "6 Cl at 2.62 Å [NpCl₆ octahedron]", "Cl": "1 Np at 2.62 Å, 1 Rb at 3.34 Å and 1 Cs at 3.51 Å"}, "lowest_mixture_of_other_formulas": [{"formula": "Cs2NpCl6", "space_group": "P-3m1", "share_of_atoms": 0.5, "formation_energy_eV_per_atom": -2.292, "structure_is_by_analogy": true}, {"formula": "Rb2NpCl6", "space_group": "P2_1/c", "share_of_atoms": 0.5, "formation_energy_eV_per_atom": -2.239, "structure_is_from": "Alexandria"}], "energy_above_that_mixture_meV_per_atom": 41}, "structure": {"cell": {"a": 8.305, "c": 11.325}, "sites": [["Cs", "2c", "1/3", "2/3", 0.25], ["Rb", "2b", 0, 0, 0], ["Np", "2d", "2/3", "1/3", 0.25], ["Cl", "12i", 0.0794, 0.4015, 0.6187]], "relaxed_in": "r²SCAN+U (U = 1 eV on Np)", "before_relaxation": {"source": "a calculated one from the Alexandria database", "space_group": "P-31c", "cell": {"a": 8.285, "c": 12.131}, "sites": [["Cs", "2c", "1/3", "2/3", 0.25], ["Rb", "2b", 0, 0, 0], ["Np", "2d", "2/3", "1/3", 0.25], ["Cl", "12i", 0.0786, 0.4017, 0.6266]]}}, "notes_on_the_results": {"notes": ["The magnetic order is undecided, since the lowest states are too close to rank with confidence. The spins lie 7.4 Å or more apart and hardly couple, so they would be paramagnetic at all but the lowest temperatures.", "The gap depends on the order: in r²SCAN+U and on the same k-points, another state, with opposed spins and no net moment, has a gap that is 0.09 eV wider.", "Occupations of the f shells' natural orbitals, out of 1 for each spin, with U = 1 eV on Np: Np, majority 1.00 × 3, 0.15, 0.14 × 2, 0.00 and minority 0.10, 0.09 × 2, 0.03 × 3, 0.00. These 5f orbitals are found without spin–orbit coupling, which would mix them, so the real states are combinations of them.", "The electrons with a U may settle in several states, and this is the lowest that a search found in this cell.", "The band gap is direct, at Γ. Both edges of the gap belong to the majority spin. The conduction bands are as low at a point near k = (0.33, 0.33, 0.11), to within 0.01 eV. Here k is in the reciprocal axes of the conventional cell."]}, "run_times": {"relaxation_and_ground_state": ["The learned potential PET-OMat, first guess at the structure, which DFT may not use (18 atoms): 10 s on 4 vCPUs (AMD EPYC).", "r²SCAN+U single point, 10 runs (18 atoms): from 33 s (12 k-points, light settings) to 12 min (18 k-points, spin-polarised) on 4 vCPUs (Intel Xeon), summing to 27 min.", "r²SCAN+U single point, 3 runs (36 atoms, spin-polarised, light settings): from 23 s (6 k-points) to 58 s (16 k-points) on 16 vCPUs (Intel Xeon), summing to 1.9 min.", "r²SCAN+U search for the lowest filling of the orbitals, 2 runs (18 atoms, 3 k-points, spin-polarised, light settings): 31 s to 5.4 min each on 4 vCPUs (Intel Xeon).", "r²SCAN+U relaxation, 3 runs (18 atoms, spin-polarised): from 75 s (81 k-points, 2 steps) to 2.2 min (18 k-points, 11 steps) on 16 vCPUs (Intel Xeon), summing to 5.5 min.", "r²SCAN+U single point with band energies, 3 runs (18 atoms, spin-polarised): from 30 s (12 k-points, bands at 15 k-points) to 1.7 min (81 k-points, bands at 35 k-points) on 16 vCPUs (Intel Xeon), summing to 3.5 min.", "r²SCAN+U+SOC single point with band energies, 2 runs (18 atoms, 12 k-points): 4.2 min (bands at 15 k-points) and 6.7 min (with a search for the band edges over many further k-points) on 16 vCPUs (Intel Xeon).", "Together these used 8.0 vCPU-hours."]}}